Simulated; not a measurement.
{"formula": "CaPO3F·2H2O", "space_group": "P-1", "property": "band gap", "method": {"name": "HSE06, without phonons or spin–orbit coupling, but for the values that name the coupling", "program": "dft"}, "notes": ["HSE06's band edges were sought on its k-mesh, at points where the ground state's bands lie at or near their edges, and where its own levels pointed to a narrower gap. So a place that symmetry doesn't fix is usually taken from those bands, and is only rough.", "Coordinates of k are in the reciprocal axes of the conventional cell."], "values": {"band_gap_eV": 7.2, "gap_type": "indirect", "valence_top_at": "near k = (0.12, 0.19, 0.21)", "conduction_bottom_at": "Γ", "least_direct_gap_eV": 7.27, "least_direct_gap_at": "Γ", "band_gap_with_spin_orbit_eV": 7.2}, "structure": {"cell": {"a": 5.702, "b": 5.96, "c": 8.252, "alpha": 109.26, "beta": 92.33, "gamma": 113.85}, "sites": [["Ca", "2i", 0.0251, 0.3282, 0.1493], ["H", "2i", 0.1129, 0.8656, 0.3668], ["H", "2i", 0.1937, 0.7764, 0.5101], ["H", "2i", 0.2255, 0.2943, 0.4785], ["H", "2i", 0.394, 0.2122, 0.3395], ["P", "2i", 0.4445, 0.1494, 0.8469], ["O", "2i", 0.0804, 0.7103, 0.3949], ["O", "2i", 0.2528, 0.1493, 0.967], ["O", "2i", 0.2238, 0.2152, 0.3549], ["O", "2i", 0.2692, 0.6963, 0.0671], ["O", "2i", 0.3601, 0.8678, 0.7162], ["F", "2i", 0.4128, 0.3066, 0.7306]], "relaxed_in": "r²SCAN+rVV10", "starting_structure": "a measured one from the Crystallography Open Database"}, "ground_state": {"method": "r²SCAN+rVV10", "program": "dft", "energy_above_hull_meV_per_atom": 27, "band_gap_eV": 5.93, "magnetic_order": "none"}, "notes_on_the_results": {"notes": ["Spin–orbit coupling doesn't change the gap in r²SCAN on this structure, and so is taken not to change HSE06's.", "The remaining notes are on the crystal's structure and ground state.", "Its volume ends 5% smaller than in the measured structure from which it began. The calculation leaves out thermal and zero-point expansion."], "on_the_method": {"known_error": "In our tests on 19 crystals other than halides to which it gave over 6 eV, HSE06 missed the measured gap, mostly an edge of absorption, by 0.65 eV on average, and was usually too narrow."}}, "run_times": {"this_property": ["HSE06 single point with band energies (24 atoms, 24 k-points, bands at 5 k-points): 21 s on 16 vCPUs (AMD EPYC).", "r²SCAN single point (24 atoms, 48 k-points): 14 s on 4 vCPUs (AMD EPYC).", "r²SCAN single point (24 atoms, 168 k-points): 15 s on 16 vCPUs (AMD EPYC).", "r²SCAN single point with band energies, 2 runs (24 atoms, 48 k-points): 7 s (bands at 30 k-points) and 15 s (bands at 176 k-points) on 16 vCPUs (AMD EPYC).", "r²SCAN+SOC single point with band energies (24 atoms, 48 k-points, with a search for the band edges over many further k-points): 21 s on 16 vCPUs (AMD EPYC).", "Together these used 22 vCPU-minutes.", "Of these, the runs added for a study of the band edges with spin–orbit coupling (methods run: r²SCAN, r²SCAN+SOC) used 16 vCPU-minutes.", "A calculation may also rest on runs that weren't added for it."]}}